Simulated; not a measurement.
{"formula": "Ag3FeF7", "space_group": "Cm", "property": "relaxed structure and formation energy", "method": {"name": "r²SCAN+U (U = 2.5 eV on Fe)", "program": "dft", "known_error": "On oxides and halides with a U in our tests, it missed measured formation enthalpies by 0.03 eV per atom and volumes by 1% on average. Its competing phases and elements may have used any of our builds. Put on one zero, their energies agreed within 0.13 meV per atom in nine of ten, but about one magnetic run in fifty ended in another state."}, "notes": ["The hull is built from a list of measured and predicted phases of these elements, in the same method. Most of those were relaxed by a learned potential and then loosely by DFT, which in a few left the potential's cell as it was.", "The energies of the metals with a U, and of O₂, F₂ and Cl₂, each have a shift that is fitted to measured formation enthalpies.", "In our tests on fluorides of Cr and Co, the method favoured the metal's higher valence by about 0.2 eV per metal atom, which bears on the energy above the hull.", "A label such as Ag1 counts that element's sites, in the structure's order.", "The formation energy is relative to fcc Ag, Fe's fitted energy and F₂'s fitted energy.", "In our tests on five chlorides and bromides, the gap in r²SCAN with a U was up to 1.5 eV too narrow. We have tested no fluoride, whose gap may be several eV too narrow.", "r²SCAN+U can choose the wrong magnetic order, or give one to a crystal that really has none."], "caution": "Some of these results are doubtful; see the notes after them.", "structure": {"cell": {"a": 7.988, "b": 7.495, "c": 6.002, "beta": 122.99}, "sites": [["Ag", "2a", 0, 0, 0], ["Ag", "4b", 0.0105, 0.2532, 0.5564], ["Fe", "2a", 0.5079, 0, 1.0563], ["F", "2a", 0.3519, 0, 0.2154], ["F", "2a", 0.6214, 0, 0.8317], ["F", "2a", 1.006, 0, 0.3991], ["F", "4b", 0.1747, 0.3153, 0.2946], ["F", "4b", 0.3447, 0.1969, 0.8261]], "relaxed_in": "r²SCAN+U (U = 2.5 eV on Fe)", "before_relaxation": {"source": "a calculated one from the Alexandria database", "space_group": "Cm", "cell": {"a": 8.062, "b": 7.695, "c": 6.011, "beta": 117.68}, "sites": [["Ag", "2a", 0, 0, 0], ["Ag", "4b", 0.0251, 0.2694, 0.5107], ["Fe", "2a", 0.4995, 0, 0.9891], ["F", "2a", 0.3194, 0, 0.1186], ["F", "2a", 0.6631, 0, 0.8106], ["F", "2a", 0.9874, 0, 0.3961], ["F", "4b", 0.1384, 0.3162, 0.2251], ["F", "4b", 0.3686, 0.1907, 0.7489]]}}, "values": {"formation_energy_eV_per_atom": -1.738, "energy_above_hull_meV_per_atom": 33, "band_gap_eV": 0.25, "gap_is_direct": true, "least_direct_gap_eV": 0.25, "density_g_per_cm3": 5.65, "volume_Å3_per_atom": 13.7, "magnetic_order": "ferrimagnetic", "kind_of_order_is_decided_in_this_method": true, "net_moment_μB_per_formula_unit": 4.0, "dimensions_of_bonding": 3, "is_polar": true, "nearest_neighbours_Å": {"Fe–F": 1.91, "Ag–F": 2.11}, "neighbours": {"Ag1": "7 F at 2.37 to 2.82 Å", "Ag2": "7 F at 2.11 to 2.62 Å", "Fe": "6 F at 1.91 to 1.99 Å [FeF₆ octahedron, angles 84 to 98°]", "F1, F4 and F5": "1 Fe at 1.91 to 1.96 Å and 3 Ag at 2.28 to 2.82 Å", "F2": "1 Fe at 1.99 Å and 3 Ag (2 at 2.31 and 1 at 2.62 Å)", "F3": "3 Ag (2 at 2.11 and 1 at 2.37 Å, the nearest two 128° apart)"}, "shortest_distances_of_other_pairs_Å": {"Ag–Ag": 3.31, "Ag–Fe": 3.52}, "lowest_mixture_of_other_formulas": [{"formula": "Ag2FeF5", "space_group": "Immm", "share_of_atoms": 0.727, "formation_energy_eV_per_atom": -1.932, "structure_is_by_analogy": true}, {"formula": "AgF2", "space_group": "Pbca", "share_of_atoms": 0.273, "formation_energy_eV_per_atom": -1.342, "structure_is_from": "the Materials Project"}], "energy_above_that_mixture_meV_per_atom": 33}, "notes_on_the_results": {"notes": ["DFT reaches this structure both by itself and after a learned potential has taken the relaxation's first steps. No distortion of lower symmetry was looked for, except any that an order of spins or orbitals brings, so the crystal may be unstable against one.", "The crystal's relaxation moved far from the starting structure.", "Through its 7 F, each Ag shares edges with 6 Ag and 2 Fe, and corners with 2 Ag and 2 Fe. Through its 6 F, Fe shares edges with 6 Ag, and corners with 6 Ag.", "Another structure of this formula, one built by analogy with a form of Ag₂NiFeF₇, in space group Cmmm, lies 30 meV per atom below the crystal. That structure has a formation energy of −1.769 eV per atom and 14.1 Å³ per atom, and is listed with 11 atoms in its primitive cell. On its own mesh of k-points, that structure's gap is zero in r²SCAN+U (a full calculation may find another magnetic order, and a gap that differs by about 1 eV).", "Occupations of the d shells' natural orbitals, out of 1 for each spin, with U = 2.5 eV on Fe: Fe, majority 0.99 × 4, 0.98 and minority 0.22, 0.20, 0.08 × 3.", "The electrons with a U may settle in several states, and this is the lowest that a search found in this cell.", "The band gap is direct, at the zone-boundary point k = (0, 1, 0). Both edges of the gap belong to the majority spin. The valence bands are as high at a point near k = (0.13, 1, −0.2), to within 0.01 eV. Here k is in the reciprocal axes of the conventional cell."]}, "run_times": {"relaxation_and_ground_state": ["The learned potential PET-OMat, first guess at the structure, which DFT may not use (11 atoms): 9 s on 4 vCPUs (AMD EPYC).", "r²SCAN+U single point, 11 runs (11 atoms): from 8 s (36 k-points, spin-polarised, light settings) to 27 s (120 k-points, spin-polarised, light settings) on 4 vCPUs (AMD EPYC), summing to 3.6 min.", "r²SCAN+U single point, 17 runs (spin-polarised): from 12 s (11 atoms, 192 k-points, light settings) to 33 s (22 atoms, 144 k-points) on 16 vCPUs (AMD EPYC), summing to 5.3 min.", "r²SCAN+U search for the lowest filling of the orbitals, 3 runs (11 atoms, spin-polarised, light settings): from 8 s (16 k-points) to 17 s (18 k-points) on 4 vCPUs (AMD EPYC), summing to 39 s.", "r²SCAN+U relaxation, 6 runs (spin-polarised): from 9 s (11 atoms, 60 k-points, 2 steps) to 41 s (11 atoms, 120 k-points, 12 steps) on 16 vCPUs (AMD EPYC), summing to 2.3 min.", "r²SCAN+U single point with band energies, 3 runs (11 atoms, 288 k-points, spin-polarised): from 17 s (bands at 16 k-points) to 32 s (bands at 227 k-points) on 16 vCPUs (AMD EPYC), summing to 68 s.", "Together these used 2.6 vCPU-hours."]}}